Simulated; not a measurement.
{"formula": "Sr3PdGa3Ge2", "space_group": "P-62m", "property": "relaxed structure and formation energy", "method": {"name": "r²SCAN", "program": "dft", "known_error": "On alloys and other crystals with few anions or none in our tests, it missed measured formation enthalpies by 0.05 eV per atom and volumes by 1.5% on average. Its competing phases and elements may have used any of our builds. Put on one zero, their energies agreed within 0.13 meV per atom in nine of ten, but about one magnetic run in fifty ended in another state."}, "notes": ["A learned potential took the relaxation's first steps, and DFT finished it. No distortion of lower symmetry was looked for, except any that an order of spins or orbitals brings, so the crystal may be unstable against one.", "The hull is built from a list of measured and predicted phases of these elements, in the same method. Most of those were relaxed by a learned potential and then loosely by DFT, which in a few left the potential's cell as it was.", "In our tests the cohesive energies of 22 transition metals missed by 0.4 eV per atom on average, and a compound carries its elements' errors in proportion.", "The states at the Fermi level are averaged over about 0.1 eV.", "Our list of phases has no other structure of this formula, so none was compared."], "structure": {"cell": {"a": 7.229, "c": 4.582}, "sites": [["Sr", "3f", 0.4194, 0, 0], ["Pd", "1a", 0, 0, 0], ["Ga", "3g", 0.7742, 0, 0.5], ["Ge", "2d", "1/3", "2/3", 0.5]], "relaxed_in": "r²SCAN", "before_relaxation": {"source": "a calculated one from the Alexandria database", "space_group": "P-62m", "cell": {"a": 7.291, "c": 4.62}, "sites": [["Sr", "3f", 0.4196, 0, 0], ["Pd", "1a", 0, 0, 0], ["Ga", "3g", 0.7739, 0, 0.5], ["Ge", "2d", "1/3", "2/3", 0.5]]}}, "values": {"formation_energy_eV_per_atom": -0.578, "energy_above_hull_meV_per_atom": 129, "cohesive_energy_eV_per_atom": 3.44, "band_gap_eV": 0.0, "states_at_fermi_level_per_eV_per_atom": 0.43, "unenhanced_sommerfeld_coefficient_mJ_per_K2_per_mol_of_atoms": 1.01, "density_g_per_cm3": 5.79, "volume_Å3_per_atom": 23.04, "magnetic_order": "none", "dimensions_of_bonding": 3, "is_polar": false, "nearest_neighbours_Å": {"Pd–Ga": 2.81, "Ga–Ge": 2.88, "Sr–Pd": 3.03}, "neighbours": {"Sr": "1 Pd at 3.03 Å, 4 Ge at 3.15 Å, 6 Ga (2 at 3.44 and 4 at 3.49 Å) and 4 Sr at 3.75 Å", "Pd": "6 Ga at 2.81 Å and 3 Sr at 3.03 Å", "Ga": "2 Pd at 2.81 Å, 2 Ga at 2.83 Å, 2 Ge at 2.88 Å and 6 Sr (2 at 3.44 and 4 at 3.49 Å)", "Ge": "3 Ga at 2.88 Å and 6 Sr at 3.15 Å"}, "lowest_mixture_of_other_formulas": [{"formula": "Sr2Ga3Ge", "space_group": "Fmmm", "share_of_atoms": 0.377, "formation_energy_eV_per_atom": -0.647, "structure_is_from": "OQMD"}, {"formula": "Sr3Ga2Ge2", "space_group": "Immm", "share_of_atoms": 0.304, "formation_energy_eV_per_atom": -0.697, "structure_is_by_analogy": true}, {"formula": "SrPd3Ga2", "space_group": "P6/mmm", "share_of_atoms": 0.174, "formation_energy_eV_per_atom": -0.812, "structure_is_from": "OQMD"}, {"formula": "Sr2PdGe3", "space_group": "Fmmm", "share_of_atoms": 0.145, "formation_energy_eV_per_atom": -0.753, "structure_is_from": "Alexandria"}], "energy_above_that_mixture_meV_per_atom": 129}, "notes_on_the_results": {"notes": ["The formation energy is relative to fcc Sr (ferromagnetic in r²SCAN, unlike the real metal; the moments lower that metal by about 8 meV per Sr atom), fcc Pd (ferromagnetic in r²SCAN, unlike the real metal; the moments lower that metal by about 10 meV per Pd atom), α-Ga and diamond Ge.", "No lower state came from starting with parallel or opposed spins."]}, "run_times": {"relaxation_and_ground_state": ["The learned potential PET-MAD, first guess at the structure, which DFT may not use (9 atoms): 11 s on 4 vCPUs (AMD EPYC).", "r²SCAN single point, 9 runs: from 6 s (9 atoms, 200 k-points, light settings) to 41 s (18 atoms, 100 k-points, spin-polarised, light settings) on 4 vCPUs, summing to 2.6 min.", "r²SCAN single point, 2 runs (18 atoms, 144 k-points, spin-polarised, light settings): 25 s each on 16 vCPUs (AMD EPYC).", "r²SCAN relaxation (9 atoms, 200 k-points, 5 steps): 12 s on 4 vCPUs (AMD EPYC).", "r²SCAN relaxation (9 atoms, 539 k-points, 3 steps): 9 s on 16 vCPUs (AMD EPYC).", "r²SCAN single point with band energies (9 atoms, 324 k-points, bands at 108 k-points): 12 s on 16 vCPUs (AMD EPYC).", "Together these used 31 vCPU-minutes."]}}